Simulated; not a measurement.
{"formula": "SrPd3O4", "space_group": "Pm-3n", "property": "a calculation that gave no result", "of": {"calculation": "the study of a defect", "settings": {"put": "vacancy", "on": "Pd", "light": true}}, "method": {"name": "the study of a defect, for the crystal as relaxed in r²SCAN", "program": "VASP 6.6.1"}, "caution": "The crystal's structure or ground state is in some doubt; see the notes after the results.", "structure": {"cell": {"a": 5.844}, "sites": [["Sr", "2a", 0, 0, 0], ["Pd", "6c", 0.25, 0, 0.5], ["O", "8e", 0.25, 0.25, 0.25]], "relaxed_in": "r²SCAN", "starting_structure": "a measured one from the Crystallography Open Database"}, "ground_state": {"method": "r²SCAN", "program": "our DFT code", "energy_above_hull_meV_per_atom": 0, "magnetic_order": "none"}, "notes_on_the_results": {"notes": ["At the supercell's k-point the perfect crystal's gap is only 0.01 eV in r²SCAN, which is too narrow for this study to tell a defect's own levels from the bands'.", "The remaining notes are on the crystal's structure and ground state.", "The ground state's bands, in r²SCAN, touch or overlap only slightly, and that functional can close a real gap."]}, "run_times": {"this_calculation": ["Our DFT code, r²SCAN single point (16 atoms, 54 k-points): 6 s on 4 vCPUs (AMD EPYC).", "Our DFT code, HSE06 single point with band energies, 3 runs (16 atoms, 5×5×5 k-mesh): from 83 s (bands at 3 k-points) to 2.3 min (bands at 5 k-points) on 16 vCPUs (AMD EPYC), summing to 5.4 min.", "Our DFT code, HSE06 single point (16 atoms, 5×5×5 k-mesh): 30 s on 16 vCPUs (AMD EPYC).", "Our DFT code, r²SCAN single point with band energies (16 atoms, 5×5×5 k-mesh, bands at 4 k-points): 5 s on 4 vCPUs (AMD EPYC).", "Our DFT code, r²SCAN DFPT permittivity and Born charges with their ground state, stopped by an error (16 atoms, 54 k-points): 9 s on 16 vCPUs (AMD EPYC).", "Our DFT code, HSE06 DFPT permittivity and Born charges with their ground state (16 atoms, 54 k-points): 26 min on 32 vCPUs (AMD EPYC).", "Our DFT code, r²SCAN DFPT Γ-point phonons with their ground state (16 atoms, 54 k-points): 9.7 min on 16 vCPUs (Intel Xeon)."]}}